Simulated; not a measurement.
{"property": "binding energies and charge levels of a defect pair", "host": "silicon", "formula": "Si", "space_group": "Fd-3m", "defect": "Ga on a site of Si next to an interstitial Si", "symbol": "Ga_Si–Si_i", "method": "The defects' values and the gaps are calculated by DFT, and not measured. The main ones are the hybrid HSE06's, with r²SCAN's beside them where those were obtained. The program is the DFT code, a plane-wave PAW code, at 420 eV, with one mean-value k-point in each supercell. In every functional the cell is held at r²SCAN's lattice, and the host's sites and the distances between them are r²SCAN's. At each charge r²SCAN relaxed many starts in the small cell (sites, bonds made or broken, spins and random moves), and the best of those in the main cell. HSE06 then relaxed the best few at the charges that might be stable, with further starts where a carrier might settle on one atom. In the main cell the lowest states' energies add r²SCAN's change from that k-point to a 2×2×2 mesh. Charged cells have Kumagai and Oba's correction (Phys. Rev. B 89, 195205), by our own code, with the static permittivity. Band edges are the perfect crystal's in the same functional, a hybrid's from a coarse mesh plus r²SCAN's change to a fine one, and they aren't shifted to the measured gap. As a check of the size, r²SCAN's lowest structures were relaxed again in the large cell. There is no spin–orbit coupling, dispersion term or vibrational energy. Each run's spin is collinear and fixed. Open shells with no net spin were tried only on dangling bonds in a covalent crystal, or where some moments had turned over by themselves. Holes on separate anions were mostly tried only with parallel spins, so their net spin is undecided.", "known_error": "Against 60 measured levels of pairs, most of them in Si and none a deep one in an oxide, this method's HSE06 missed by 0.09 eV on average and by at most 0.42, so close levels or spins may be in the wrong order, and 14 of the 60 came out metastable or at or beyond a band's edge. Against 18 measured binding energies HSE06 missed by 0.21 eV on average and by at most 0.74, nearly always binding too strongly. Other functionals' values weren't checked against measurements. Levels in wide-gap oxides and nitrides are probably less sure, since they move with the share of exact exchange. The large cell moved about 95% of r²SCAN's levels and bindings by 0.09 eV or less, though it tends to move a layered host's further. Searching 61 defects again, with three times the random moves, found a lower state in HSE06 for 5 of them, by 0.2 to 0.5 eV, and at 7 of 183 stable charges.", "definitions": "The two parts are nearest neighbours of their kinds of site, and an interstitial lies beside its partner or on an atom beside it. A binding energy is the separate parts' energy less the pair's, so it's positive where they attract. At a fixed charge the parts share it in the cheapest way that their counted states allow, which may leave a hole (h⁺) or an electron (e⁻) to the crystal. At a given Fermi level each has its own stable charge, and electrons come and go at that level. A neutral defect is the lowest of its neutral state and its charged ones with their carriers given to the crystal, at the band's edge or self-trapped. Each charge has the lowest sites, shape and spin that were found for it, so a level may join states on unlike sites. Levels are thermodynamic. Stable charges, structures and unlabelled values are HSE06's. A level at or just beyond an edge is of a localised state, and may lie inside the real gap, above all where HSE06's is too narrow. Another functional's values are for the same charges, from its own valence band, and may lie outside its own gap. They're left out where no such state was obtained in it, or its lowest isn't counted. A state isn't counted if a carrier has over 30% of its weight spread on the far half of the atoms, so shallow, hydrogen-like levels are missing, and such a donor or acceptor shows as charged across the gap. Nor is one in which the host breaks down at an extreme charge, by joining its anions with more holes than the parts bring or by further atoms leaving their sites, though most that have a milder charge's shape do count, as do most pairs with v_O at +2. Such states weren't searched in full. A state's energy is its cell's less the perfect cell's, with its electrons exchanged at the valence band's top and no reservoir for its atoms. Its nearest atoms are in Å from its middle. An atom's moment is the spin in its share of the cell, which can be a neighbour's dangling bond's. A small v is a vacancy.", "notes_with_values_in_HSE06_unless_they_name_another_method": ["Some of these results are doubtful; see the notes after them."], "band_gap_eV": {"HSE06": 1.14, "r2SCAN": 0.77}, "binding_energies": {"at_fixed_charge": [{"reaction": "Ga_Si(-1) + Si_i(+2) → Ga_Si–Si_i(+1)", "binding_eV": {"HSE06": 1.76, "r2SCAN": 1.68, "r2SCAN_in_the_large_cell": 1.68}}], "by_fermi_level_in_HSE06": [{"fermi_level": "the valence band's top", "reaction": "Ga_Si(-1) + Si_i(+2) → Ga_Si–Si_i(+1)", "binding_eV": {"HSE06": 1.76}}, {"fermi_level": "mid-gap", "reaction": "Ga_Si(-1) + Si_i(+2) → Ga_Si–Si_i(+1)", "binding_eV": {"HSE06": 1.76}}, {"fermi_level": "the conduction band's bottom", "reaction": "Ga_Si(-1) + Si_i(-1) → Ga_Si–Si_i(+1) + 3 e⁻", "binding_eV": {"HSE06": 0.74}}], "between_neutral_defects_in_HSE06": {"binding_eV": {"HSE06": 1.93}, "with_their_carriers_in_the_crystal": ["Ga_Si–Si_i(+1)", "Ga_Si(-1)"]}}, "stable_charges_in_HSE06": [1], "charge_transition_levels": [], "parts_alone": {"Ga_Si": {"stable_charges_in_HSE06": [-1], "charge_transition_levels": []}, "Si_i": {"stable_charges_in_HSE06": [2, 0, -1], "charge_transition_levels": [{"transition": "(+2/0)", "above_valence_band_eV": {"HSE06": 0.66, "r2SCAN": 0.44, "r2SCAN_in_the_large_cell": 0.44}, "below_conduction_band_in_HSE06_eV": 0.49}, {"transition": "(0/-1)", "above_valence_band_eV": {"HSE06": 1.1, "r2SCAN": 0.83, "r2SCAN_in_the_large_cell": 0.8}, "below_conduction_band_in_HSE06_eV": 0.04}], "levels_of_metastable_charges_between": [{"transition": "(+2/+1)", "above_valence_band_eV": {"HSE06": 0.69, "r2SCAN": 0.42, "r2SCAN_in_the_large_cell": 0.42}, "below_conduction_band_in_HSE06_eV": 0.45}, {"transition": "(+1/0)", "above_valence_band_eV": {"HSE06": 0.62, "r2SCAN": 0.46, "r2SCAN_in_the_large_cell": 0.45}, "below_conduction_band_in_HSE06_eV": 0.53}]}}, "states": [{"method": "HSE06, with r²SCAN's change to the finer mesh in its energy", "charge": 1, "stable_for_fermi_levels_eV": [0.0, 1.14], "net_spin_μB": 0, "structure": "One Ga lies between the sites, with 10 Si at 2.49 to 2.78 Å.", "energy_eV": {"HSE06": -3781.211}, "of_which_Kumagai_Oba_correction_eV": 0.166, "nearest_atoms": ["Ga 0.00 0.00 0.00", "Si 1.44 -1.44 -1.44", "Si 1.44 1.44 1.44", "Si -1.44 1.44 -1.44", "Si -1.44 -1.44 1.44", "Si 2.77 0.00 0.00", "Si 0.00 2.78 0.00", "Si 0.00 0.00 -2.78", "Si 0.00 -2.78 0.00", "Si 0.00 0.00 2.78", "Si -2.78 0.00 0.00"], "next_state_found": {"method": "HSE06", "higher_by_eV": {"HSE06": 0.35}, "net_spin_μB": 0, "structure": "One Si lies between the sites, with 1 Ga at 2.34 Å and 9 Si at 2.56 to 3.01 Å. One Ga lies 0.37 Å from a 4-fold site of Si, with 5 Si at 2.31 to 2.59 Å. Those two atoms are 2.34 Å apart."}}, {"method": "HSE06, with r²SCAN's change to the finer mesh in its energy", "charge": 0, "stable_for_fermi_levels_eV": null, "net_spin_μB": 1, "structure": "One Si lies between the sites, with 1 Ga at 2.36 Å and 9 Si at 2.45 to 3.10 Å. One Ga lies 0.37 Å from a 4-fold site of Si, with 5 Si at 2.31 to 2.64 Å. Those two atoms are 2.36 Å apart. Its largest moments, in μB, are 0.18 on Si.", "energy_eV": {"HSE06": -3779.749}, "of_which_Kumagai_Oba_correction_eV": 0}, {"method": "HSE06, with r²SCAN's change to the finer mesh in its energy", "charge": -1, "stable_for_fermi_levels_eV": null, "net_spin_μB": 0, "structure": "One Si lies between the sites, with 6 Si at 2.32 to 2.92 Å and 1 Ga at 2.55 Å. One Si lies between the sites, with 6 Si at 2.32 to 2.92 Å and 1 Ga at 2.55 Å. One Ga lies on a 4-fold site of Si, with 5 Si at 2.35 to 2.55 Å. A 4-fold site of Si is empty, 1.38 Å from the Si, 1.38 Å from the Si and 2.59 Å from the Ga.", "energy_eV": {"HSE06": -3778.594}, "of_which_Kumagai_Oba_correction_eV": 0.034}, {"method": "HSE06, with r²SCAN's change to the finer mesh in its energy", "charge": -2, "stable_for_fermi_levels_eV": null, "net_spin_μB": 1, "structure": "One Si lies between the sites, with 5 Si at 2.28 to 2.84 Å. One Si lies between the sites, with 6 Si at 2.30 to 2.95 Å and 1 Ga at 2.88 Å. One Ga lies on a 4-fold site of Si, with 5 Si at 2.39 to 2.88 Å. A 4-fold site of Si is empty, 1.33 Å from the Si, 1.44 Å from the Si and 3.90 Å from the Ga. Its largest moments, in μB, are 0.12 on Si.", "energy_eV": {"HSE06": -3776.891}, "of_which_Kumagai_Oba_correction_eV": 0.244}], "search": {"charges_tried": [-3, -2, -1, 0, 1, 2, 3], "r2SCAN_relaxations_in_the_small_cell": 391, "r2SCAN_relaxations_in_the_main_cell": 27, "HSE06_relaxations": 11}, "host_crystal": {"lattice": "relaxed in r²SCAN", "primitive_cell_Å": ["0.0000 2.7221 -2.7221", "-2.7221 -2.7221 0.0000", "0.0000 2.7221 2.7221"], "atoms_Å": ["Si -2.0415 0.6805 -2.0416", "Si -0.6805 2.0416 2.0416"], "static_permittivity_in_r2SCAN_xx_yy_zz": [11.7, 11.7, 11.7], "supercells": {"small": {"atoms": 64, "nearest_image_Å": 10.9}, "main": {"atoms": 216, "nearest_image_Å": 16.3, "matrix": [[-3, -6, -3], [-3, 0, 3], [-3, 0, -3]], "k_point": [0.23, -0.23, -0.25]}, "large": {"atoms": 512, "nearest_image_Å": 21.8}}}, "notes_on_the_results": {"notes_with_values_in_HSE06_unless_they_name_another_method": ["Ga_Si–Si_i(+1) is simply an interstitial Ga, since the Si has taken the site back, so its binding is the gain from that exchange."]}, "run_times": ["search of many r²SCAN relaxations, four at a time, in the small cell, 12 runs (64 to 65 atoms): 311 to 1,497 s each on 16 vCPUs (AMD EPYC).", "r²SCAN relaxation, in the main cell, 28 runs: 70 to 567 s each on 8 vCPUs (AMD EPYC, Intel Xeon).", "HSE06 band edges, in the primitive cell (2 atoms): 7 s on 32 vCPUs (AMD EPYC).", "r²SCAN band edges, in the primitive cell, 2 runs (2 atoms): 6 to 14 s each on 32 vCPUs (AMD EPYC).", "HSE06 relaxation, in the main cell, 12 runs: 7 to 36 s each on one H100.", "r²SCAN single point, in the main cell on 2×2×2 k-points, 17 runs: 87 to 335 s each on 16 vCPUs (AMD EPYC, Intel Xeon).", "r²SCAN single point, in the main cell, 7 runs: 54 to 165 s each on 8 vCPUs (AMD EPYC).", "r²SCAN relaxation, in the large cell: 113 s on 32 vCPUs (AMD EPYC).", "r²SCAN relaxation, in the large cell, 2 runs: 8 to 10 s each on one H100."]}